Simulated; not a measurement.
{"formula": "CuInO2", "space_group": "R-3m", "property": "the electronic and static permittivities, Born charges and optical vibrations at Γ", "method": {"name": "the dielectric response, starting from the crystal as relaxed in r²SCAN+D4", "program": "our DFT code", "run_in": "r²SCAN+D4", "as_run": ["Our DFT code calculated the response to a field by perturbation theory in r²SCAN, and the vibrations at Γ from displacements in r²SCAN+D4, for the relaxed crystal."], "by_quantity": ["birefringence: r²SCAN, of the electrons alone, at long wavelengths; in size", "electronic permittivity: r²SCAN", "refractive index: r²SCAN, of the electrons alone, at long wavelengths"], "in_general": "Perturbation theory gives the electronic permittivity and, except in most magnets, the Born charges. Where it can't take the ground state's functional, another stands in. Harmonic vibrations give the ions' part. Against measurements, r²SCAN's electronic permittivity was typically 5% off (HSE06's 2%), at worst 31% high or 66% low, and the top frequency 3%. Across 120 crystals, r²SCAN's static permittivity was typically 4% off below 20, and 21% above. Our DFT code gives the electrons' response and force constants. A repeat uses VASP. Our own scripts take slopes where runs give only forces or Berry phases, impose symmetry and sum rules, find the modes, and apply Gonze and Lee's formulas.", "caveats": ["In our tests r²SCAN's ε∞ was 7% above measurement in GaAs, but 29% in Cu₂O, whose band edge has d states."]}, "notes": ["Our DFT code calculated the response to a field by perturbation theory in r²SCAN, and the vibrations at Γ from displacements in r²SCAN+D4, for the relaxed crystal."], "caution": "Some of these results are doubtful; see the notes after them.", "structure": {"cell": {"a": 3.295, "c": 17.304}, "sites": [["Cu", "3a", 0, 0, 0], ["In", "3b", 0, 0, 0.5], ["O", "6c", 0, 0, 0.1055]], "relaxed_in": "r²SCAN+D4", "starting_structure": "a measured one from the Crystallography Open Database"}, "values": {"electronic_permittivity": "4.99 (in r²SCAN)", "static_permittivity": 8.2, "refractive_index": "2.233 (in r²SCAN)", "birefringence": "0.206 (in r²SCAN)", "lowest_optical_vibration_at_Γ_in_cm⁻¹": 128, "highest_vibration_at_Γ_without_the_longitudinal_shift_in_cm⁻¹": 678, "highest_vibration_at_Γ_with_the_longitudinal_shift_in_cm⁻¹": 722}, "notes_on_the_results": {"notes": ["Electronic permittivity ε∞, with the ions held: 5.29 in the plane of a and b and 4.38 along c, with a mean of 4.99. Well below the gap and above the vibrations, the mean gives a refractive index of 2.233, and the birefringence is 0.206, with the lower index for a field along c. In r²SCAN, whose gaps are usually too narrow, the least direct gap is only 1.21 eV, so the index and the figures that follow from it may be too large. In our tests r²SCAN's ε∞ was 7% above measurement in GaAs, but 29% in Cu₂O, whose band edge has d states.", "Born charges in e, as means over directions: Cu +0.68 (principal values +0.26, +0.26 and +1.54), In +3.26 (principal values +2.79, +3.50 and +3.50), O −1.97.", "Static permittivity, with the ions free and the cell held: 8.91 in the plane of a and b and 6.63 along c, with a mean of 8.15. Of the 3.16 that the ions add to the mean, 2.24 comes from the vibration at 383 cm⁻¹ (kinetic energy 83% O and 15% In), 0.49 from that at 623 cm⁻¹ (77% O and 22% Cu) and 0.26 from that at 275 cm⁻¹ (48% Cu and 44% In). The lowest vibration that adds 0.1 or more is at 128 cm⁻¹ (68% Cu and 30% In), and adds 0.18. The polar vibrations' mean frequency, weighted by what each adds and taken over inverse squares, is 319 cm⁻¹.", "Optical vibrations at Γ, without the longitudinal shift, in cm⁻¹: 128* (×2), 275*, 349 (×2), 383* (×2), 623*, 678. Those marked * are infrared-active. The lowest one's kinetic energy is 68% Cu and 30% In, and the highest one's 100% O. With the field that a long polar wave brings, the highest frequency in any direction is 722 cm⁻¹, and that vibration's kinetic energy is 81% O and 16% Cu."], "on_the_method": {"caveats": ["In r²SCAN, whose gaps are usually too narrow, the least direct gap is only 1.21 eV, so the index and the figures that follow from it may be too large."]}}, "run_times": {"this_calculation": ["Our DFT code, r²SCAN+D4 finite-difference Γ-point phonons with their ground state (4 atoms, 500 k-points): 12 s on 16 vCPUs (AMD EPYC).", "Our DFT code, r²SCAN DFPT permittivity and Born charges with their ground state (4 atoms, 500 k-points): 43 s on 4 vCPUs (AMD EPYC).", "Together these used 6.1 vCPU-minutes."]}}